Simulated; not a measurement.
{"formula": "Li2NbO3", "space_group": "P-1", "property": "orbital make-up of the electronic states", "method": {"name": "r²SCAN, with Löwdin's projections of the states", "program": "our DFT code", "known_error": "In our tests on 61 crystals, our DFT code and VASP agreed within 0.05 eV on a centre and 1 point on a share nine times in ten, but another choice of orbitals often changes a share by 10 to 60% of itself, and typically moves a centre by 0.1 eV, or by 0.3 for an early metal's d and 0.7 for a metal's p."}, "notes": ["Our DFT code projects the states on free atoms' orbitals, made orthogonal by Löwdin's method, and our own script averages over energy, so counts and shares are approximate.", "A shell's centre is the mean energy of the middle 80% of its filled states, over all its element's atoms, and its marks are the means around their 10% and 90% points. Its count includes its share of the bonds, so a formally empty shell has one too.", "What a shell has below the lowest energy that is counted, as in the 2s bands of N, O and F, is left out, so its count can be short.", "Energies are from the Fermi level, and states are counted down to −12 eV. A shell may have gaps between its marks, so its centre is a mean and needn't be a level. Weight in a distant band can pull a mark far out, and the centre too.", "Densities of states are of both spins, and are converged to about 5%, except beside narrow peaks and in dips. Those at the Fermi level are averaged over about 0.1 eV, so beside a steep edge they take in its tail.", "The rest of the states lies in shells that aren't named, such as most elements' outer s, or in no orbital, as between the atoms. Most metals' empty p shells aren't projected on, so their neighbours' counts and shares take in part of that weight."], "caution": "The crystal's structure or ground state is in some doubt; see the notes after the results.", "values": {"filled_shells": {"Nb 4d": {"electrons_per_atom": 2.9, "centre_eV": -5.04, "lower_mark_eV": -7.4, "upper_mark_eV": -0.4}, "O 2p": {"electrons_per_atom": 5.1, "centre_eV": -5.2, "lower_mark_eV": -7.1, "upper_mark_eV": -3.7}}, "states_at_the_fermi_level_per_eV_per_atom": 0.026, "mean_states_per_eV_per_atom_in_ranges_from_the_fermi_level": {"−1.5 to 0 eV": 0.11, "−0.3 to 0 eV": 0.17, "0 to 0.3 eV": 0.028, "0 to 1.5 eV": 0.19}, "shares_at_the_fermi_level_percent": {"Nb 4d": 73, "O 2p": 23, "the rest": 4}, "states_at_the_fermi_level_per_eV_per_atom_of_its_element": {"Nb 4d": 0.11, "O 2p": 0.012}}, "structure": {"cell": {"a": 5.02, "b": 5.18, "c": 5.256, "alpha": 103.09, "beta": 115.57, "gamma": 102.06}, "sites": [["Li", "2i", 0.1218, 0.2276, 0.4559], ["Li", "2i", 0.2383, 0.7186, 0.2706], ["Nb", "2i", 0.4336, 0.2274, 0.091], ["O", "1a", 0, 0, 0], ["O", "1h", 0.5, 0.5, 0.5], ["O", "2i", 0.2087, 0.4953, 0.8638], ["O", "2i", 0.3222, 0.9811, 0.66]], "relaxed_in": "r²SCAN", "starting_structure": "a calculated one from the Materials Project"}, "ground_state": {"method": "r²SCAN", "program": "our DFT code", "energy_above_hull_meV_per_atom": 76, "magnetic_order": "none"}, "notes_on_the_results": {"notes": ["Within 1.5 eV of the Fermi level the density of states, per eV and atom and averaged over about 0.1 eV, is highest (0.35) at +1.30 eV. Unaveraged, it is under 0.002, as in a gap or a very light band, from about −3.23 to −1.08 eV.", "The remaining notes are on the crystal's structure and ground state.", "The crystal's relaxation began in space group C2/c with 12 atoms in the primitive cell, and didn't keep that symmetry.", "The ground state's bands, in r²SCAN, touch or overlap only slightly, and that functional can close a real gap."]}, "run_times": {"this_property": ["Our DFT code, r²SCAN single point with density of states (12 atoms, 576 k-points, 3,360-point k-mesh for the density of states): 51 s on 16 vCPUs (Intel Xeon)."]}}